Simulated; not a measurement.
{"formula": "Sc6Hf2Zr", "space_group": "P-6m2", "property": "magnetic ground state among collinear orders", "method": {"name": "r²SCAN", "program": "dft", "known_error": "On metals with no moment on V to Ni or in an f shell in our tests, it told rightly whether a magnet has a net moment or is an antiferromagnet in 4 of 7, gave moments to 7 of 18 that have no magnetic order, and made weak magnets' moments several times too large. Its competing phases and elements may have used any of our builds. Put on one zero, their energies agreed within 0.13 meV per atom in nine of ten, but about one magnetic run in fifty ended in another state."}, "notes": ["The moments are spins alone, and a site's is that within a sphere whose radius is about 0.4 of its atom's shortest bond.", "A label such as Sc1 counts that element's sites, in the structure's order.", "The values with spin–orbit coupling rest on a further run, with no atom moved and the spins started along c. All the others leave it out."], "caution": "Some of these results are doubtful; see the notes after them.", "structure": {"cell": {"a": 3.256, "c": 23.701}, "sites": [["Sc", "2g", 0, 0, 0.2238], ["Sc", "2g", 0, 0, 0.4352], ["Sc", "2h", "1/3", "2/3", 0.1087], ["Hf", "2h", "1/3", "2/3", 0.3308], ["Zr", "1a", 0, 0, 0]], "relaxed_in": "r²SCAN", "starting_structure": "a calculated one from the Alexandria database"}, "values": {"magnetic_order": "ferromagnetic", "kind_of_order_is_decided_in_this_method": false, "net_moment_μB_per_formula_unit": 2.69, "magnetisation_T": 0.14, "site_moments_μB": {"Sc1": 0.26, "Sc2": 0.24, "Sc3": 0.31}, "spin_polarisation_at_fermi_level_percent": -7, "with_spin_orbit": {"sizes_of_spin_moments_μB": {"Sc": 0.28}, "net_spin_moment_μB_per_formula_unit": 2.82}, "without_it_on_the_same_k_points": {"sizes_of_spin_moments_μB": {"Sc": 0.28}, "net_spin_moment_μB_per_formula_unit": 2.88}, "list_of_orders": [{"order": "spins opposed in all of the Sc2–Sc2 pairs at 3.07 Å, none of the Sc1–Sc3 pairs at 3.31 Å and none of the Sc3–Sc3 pairs at 5.15 Å", "energy_meV_per_magnetic_atom": -0.1}, {"order": "parallel spins", "energy_meV_per_magnetic_atom": 0}, {"order": "spins opposed in all of the Sc2–Sc2 pairs at 3.07 Å, half of the Sc1–Sc3 pairs at 3.31 Å and none of the Sc3–Sc3 pairs at 5.15 Å", "energy_meV_per_magnetic_atom": 2.1}]}, "ground_state": {"method": "r²SCAN", "program": "dft", "energy_above_hull_meV_per_atom": 46}, "notes_on_the_results": {"notes": ["By their coarse meshes of k-points, the list's energies can be several meV off.", "The polarisation is averaged over about 0.1 eV, and is negative since it favours the minority spin.", "The magnetic order is undecided, since the lowest states are too close to rank with confidence. One of them has opposed spins and no net moment, and the values are for another. DFT often gives a metal weak moments that the real one lacks, so this one's may not be real.", "This is the lowest state found from 43 collinear starts. The list's distances and energies, per Sc, are from rougher runs with fewer k-points, on the structure relaxed from parallel spins. With the full k-points, and relaxed only where that promised a gain, the best other state lies 0.2 meV per Sc higher. The list leaves out further states, from +2.4 up."]}}